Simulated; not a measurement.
{"formula": "Al0.875Mo0.125N", "space_group": "P6_3mc", "property": "random alloy", "of": {"alloy": "Al1-xMoxN", "x": 0.125}, "method": {"name": "r²SCAN on a special quasirandom cell of 64 atoms, at 0 K and without the entropy of mixing; the gap is HSE06's without spin–orbit coupling, from that cell's highest filled level to its lowest empty one", "program": "The DFT code, and icet 4.0 for the arrangement", "known_error": "In our one test on a magnet of a 4d or 5d metal HSE06's gap was about 2 eV wider than the measured one, and in 44 magnetic insulators of 3d metals it missed by 0.7 eV on average."}, "notes": ["The gap is that of one small arrangement, whose outermost levels may lie on a few atoms, so it can differ in a larger cell.", "Without a U, r²SCAN's gap in a compound with moments on an open d shell can be several times too narrow, or missing.", "The cell holds only 4 Mo atoms, so it is a rough stand-in for a random alloy.", "The distances are means over each shared site's 4 nearest atoms.", "The formation energy is relative to fcc Al, bcc Mo and N₂ molecules."], "caution": "Some of these results are doubtful; see the notes after them.", "structure": {"cell": {"a": 3.15, "c": 5.012}, "sites": [[{"Al": 0.875, "Mo": 0.125}, "2b", "1/3", "2/3", 0], ["N", "2b", "1/3", "2/3", 0.383]], "relaxed_in": "r²SCAN", "starting_structure": "one between the relaxed AlN and MoN, both begun in the structure of AlN, which is a measured one from the Crystallography Open Database"}, "values": {"band_gap_eV": 1.5, "mixing_energy_meV_per_atom": 107.2, "interaction_parameter_eV_per_shared_site": 1.96, "formation_energy_eV_per_atom": -1.347, "net_spin_moment_μB_per_atom": 0.03, "mean_sizes_of_spin_moments_in_atomic_spheres_μB": {"Mo": 0.31}, "density_g_per_cm3": 3.83, "volume_Å3_per_atom": 10.76, "volume_above_vegards_law_percent": 1.6, "mean_nearest_neighbour_distances_Å": {"Al–N": 1.9, "Mo–N": 2.09}}, "ground_state": {"method": "r²SCAN", "program": "dft", "energy_above_hull_meV_per_atom": 148}, "notes_on_the_results": {"notes": ["MoN keeps this space group, but differs much from AlN in its atoms' places or its cell's shape, and the mixing energy and Vegard's law are taken from that form.", "Among measured and predicted phases the hull is of AlN (P6_3mc), Mo5N6 (P6_3/mcm) and Mo, and lies 41 meV per atom below those end members.", "Neither end member was found to have moments, and the cell was started with parallel spins on Mo. Another cell, which was started without spin, gave a mixing energy of 113.2 meV per atom, at x = 0.125. No other start was tried, so a lower state may exist.", "One atom has most of the cell's spin, so the net moment is an isolated impurity's, and tells of no order.", "Two Mo atoms in the cell lie only 2.30 Å apart, against 2.92 for the nearest two of Al, so its values may be those of bonded pairs.", "The structure is the supercell's average, in AlN's symmetry, and the atoms lie up to 0.45 Å from its sites. A learned potential took the relaxation's first steps, and DFT finished it."]}, "run_times": {"this_property": ["r²SCAN single point, 2 runs (4 atoms): 4 s (320 k-points, spin-polarised) and 5 s (1,152 k-points) on 4 vCPUs (Intel Xeon).", "r²SCAN relaxation (4 atoms, 320 k-points, 5 steps): 5 s on 4 vCPUs (Intel Xeon).", "r²SCAN single point with band energies, 2 runs (4 atoms, 320 k-points): 6 s (bands at 129 k-points) and 6 s (bands at 3 k-points) on 4 vCPUs (Intel Xeon).", "The learned potential PET-MAD, first guess at the structure, which DFT may not use (4 atoms): 18 s on 4 vCPUs (AMD EPYC).", "r²SCAN single point, 10 runs: from 4 s (4 atoms, 864 k-points, light settings) to 29 s (8 atoms, 432 k-points, spin-polarised, light settings) on 4 vCPUs (Intel Xeon), summing to 2.0 min.", "r²SCAN single point, 2 runs (64 atoms, 7×7×7 k-mesh): 2.2 min and 13 min (spin-polarised) on 16 vCPUs.", "r²SCAN relaxation, 5 runs (4 atoms, spin-polarised): from 17 s (405 k-points, 4 steps) to 35 s (864 k-points, 10 steps) on 4 vCPUs (Intel Xeon), summing to 2.3 min.", "r²SCAN relaxation, 3 runs: from 16 s (4 atoms, 5,324 k-points, 6 steps) to 7.8 min (64 atoms, 4×4×4 k-mesh, spin-polarised, 7 steps) on 16 vCPUs (Intel Xeon), summing to 10 min.", "r²SCAN single point with band energies (4 atoms, 1,183 k-points, bands at 330 k-points): 9 s on 4 vCPUs (Intel Xeon).", "r²SCAN single point with band energies, 3 runs (64 atoms, 7×7×7 k-mesh, spin-polarised): from 5.4 min (bands at 54 k-points) to 7.8 min (bands at 158 k-points) on 16 vCPUs (AMD EPYC), summing to 19 min.", "The learned potential PET-OMat, relaxations of the shaken end members, with the choice of their supercell (64 atoms): 38 s on 4 vCPUs (AMD EPYC).", "icet and the learned potential PET-OMat, search for a special quasirandom structure, and its relaxation to start DFT from (64 atoms): 29 s on 4 vCPUs (Intel Xeon).", "r²SCAN relaxation, unconverged (64 atoms, 4×4×4 k-mesh, 6 steps): 1.9 min on 16 vCPUs (Intel Xeon).", "HSE06 single point with band energies (64 atoms, 18 k-points, bands at 3 k-points, spin-polarised): 5.5 min on 32 vCPUs (Intel Xeon).", "Together these used 16 vCPU-hours.", "Its runs, timed or not, include those on its pure end members."]}}